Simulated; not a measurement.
{"formula": "C32H36Br2N4", "space_group": "P-1", "property": "band gap", "method": {"name": "HSE06, without phonons or spin–orbit coupling, but for the values that name the coupling", "program": "dft", "known_error": ""}, "notes": ["Coordinates of k are in the reciprocal axes of the conventional cell."], "values": {"band_gap_eV": 1.53, "gap_type": "indirect", "valence_top_at": "zone-boundary point k = (0, 0.5, 0)", "conduction_bottom_at": "zone-boundary point k = (0.5, 0, 0)", "least_direct_gap_eV": 1.67, "least_direct_gap_at": "zone-boundary point k = (0.5, 0, 0)", "band_gap_with_spin_orbit_eV": 1.53}, "structure": {"cell": {"a": 5.19, "b": 10.454, "c": 12.898, "alpha": 72.72, "beta": 83.3, "gamma": 81.1}, "sites": [["C", "2i", 0.0302, 0.0906, 0.2368], ["C", "2i", 0.0539, 0.2982, 0.6306], ["C", "2i", 0.0688, 0.2393, 0.5422], ["C", "2i", 0.0656, 0.1232, 0.3357], ["C", "2i", 0.099, 0.705, 0.9192], ["C", "2i", 0.1037, 0.778, 0.628], ["C", "2i", 0.1032, 0.7273, 0.5402], ["C", "2i", 0.1191, 0.5513, 0.2492], ["C", "2i", 0.1528, 0.5942, 0.3492], ["C", "2i", 0.1591, 0.2823, 0.013], ["C", "2i", 0.1692, 0.8411, 0.8428], ["C", "2i", 0.2278, 0.9892, 0.2316], ["C", "2i", 0.2584, 0.2322, 0.6931], ["C", "2i", 0.3431, 0.4478, 0.2281], ["C", "2i", 0.3795, 0.9616, 0.3245], ["C", "2i", 0.3996, 0.1335, 0.6447], ["H", "2i", 0.0667, 0.4903, 0.7401], ["H", "2i", 0.0915, 0.6361, 0.8703], ["H", "2i", 0.1064, 0.6404, 0.1785], ["H", "2i", 0.1533, 0.2167, 0.9615], ["H", "2i", 0.1606, 0.5054, 0.421], ["H", "2i", 0.1909, 0.9084, 0.8912], ["H", "2i", 0.2037, 0.3808, 0.9605], ["H", "2i", 0.2627, 0.6489, 0.5333], ["H", "2i", 0.2582, 0.6597, 0.9728], ["H", "2i", 0.2638, 0.7325, 0.6792], ["H", "2i", 0.303, 0.2486, 0.7673], ["H", "2i", 0.3206, 0.238, 0.0651], ["H", "2i", 0.3232, 0.4201, 0.1544], ["H", "2i", 0.3442, 0.6305, 0.34], ["H", "2i", 0.3596, 0.8246, 0.7991], ["H", "2i", 0.3267, 0.0844, 0.499], ["H", "2i", 0.3507, 0.3555, 0.2961], ["H", "2i", 0.47, 0.5121, 0.7819], ["N", "2i", 0.2803, 0.1423, 0.554], ["N", "2i", 0.2772, 0.0453, 0.3852], ["Br", "2i", 0.29, 0.9066, 0.1186]], "relaxed_in": "r²SCAN+rVV10", "starting_structure": "a measured one from the Crystallography Open Database"}, "ground_state": {"method": "r²SCAN+rVV10", "program": "dft", "energy_above_hull_meV_per_atom": 172, "band_gap_eV": 1.23, "magnetic_order": "none"}, "notes_on_the_results": {"notes": ["Spin–orbit coupling doesn't change the gap in r²SCAN on this structure, and so is taken not to change HSE06's."]}, "run_times": {"this_property": ["HSE06 single point with band energies (74 atoms, 20 k-points, bands at 7 k-points): 28 s on 32 vCPUs (AMD EPYC).", "r²SCAN single point, 2 runs (74 atoms): 7 s (16 k-points) and 40 s (72 k-points) on 16 vCPUs.", "r²SCAN single point with band energies, 2 runs (74 atoms, 16 k-points): 18 s (bands at 82 k-points) and 22 s (bands at 29 k-points) on 16 vCPUs.", "r²SCAN+SOC single point with band energies (74 atoms, 16 k-points, with a search for the band edges over many further k-points): 41 s on 16 vCPUs (Intel Xeon).", "Together these used 49 vCPU-minutes.", "Of these, the runs added for a study of the band edges with spin–orbit coupling (methods run: r²SCAN, r²SCAN+SOC) used 34 vCPU-minutes.", "A calculation may also rest on runs that weren't added for it."]}}